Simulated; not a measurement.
{"formula": "MgV4O10·4H2O", "space_group": "P-1", "property": "relaxed structure and formation energy", "method": {"name": "r²SCAN+U (U = 1 eV on V)", "program": "dft", "known_error": "On oxides and halides with a U in our tests, it missed measured formation enthalpies by 0.03 eV per atom and volumes by 1% on average. Its competing phases and elements may have used any of our builds. Put on one zero, their energies agreed within 0.13 meV per atom in nine of ten, but about one magnetic run in fifty ended in another state."}, "notes": ["The hull is built from a list of measured and predicted phases of these elements, in the same method. Most of those were relaxed by a learned potential and then loosely by DFT, which in a few left the potential's cell as it was.", "The energies of the metals with a U, and of O₂, F₂ and Cl₂, each have a shift that is fitted to measured formation enthalpies.", "The formation energy leaves out zero-point energy, which matters with so much hydrogen.", "A label such as V1 counts that element's sites, in the structure's order.", "Our list of phases has no other structure of this formula, so none was compared.", "In our tests on six oxides and oxyhalides of Ti or V with one d electron, the gap in r²SCAN with a U was 0.1 to 0.7 eV too narrow in three, but about 0.8 too wide in the three whose measured gaps are only 0.1 to 0.2 eV.", "r²SCAN+U can choose the wrong magnetic order, or give one to a crystal that really has none.", "A U can give moments to a compound with one d electron that really has none, as it does the metal SrVO₃, and VO₂, whose ions really pair."], "caution": "Some of these results are doubtful; see the notes after them.", "values": {"formation_energy_eV_per_atom": -1.888, "energy_above_hull_meV_per_atom": 0, "band_gap_eV": 1.78, "gap_is_direct": false, "least_direct_gap_eV": 1.93, "density_g_per_cm3": 2.61, "volume_Å3_per_atom": 10.86, "magnetic_order": "ferromagnetic", "kind_of_order_is_decided_in_this_method": false, "net_moment_μB_per_formula_unit": 2.0, "dimensions_of_bonding": 3, "is_polar": false, "nearest_neighbours_Å": {"O–H": 0.97, "V–O": 1.61, "Mg–O": 2.01}, "neighbours": {"Mg": "6 O (2 at 2.01, 2 at 2.04 and 2 at 2.13 Å) [MgO₆ octahedron]", "V1": "5 O (1 at 1.61 and 4 at 1.93 to 2.01 Å)", "V2": "4 O at 1.63 to 1.81 Å [VO₄ tetrahedron, uneven bonds]", "O1": "3 V (1 at 1.81, 1 at 1.95 and 1 at 2.01 Å)", "O2 and O5": "2 H at 0.97 Å (108 to 110° apart) and 1 Mg at 2.04 to 2.13 Å", "O3": "1 V at 1.63 Å and 1 Mg at 2.01 Å", "O4 and O7": "2 V (1 at 1.71 to 1.72 and 1 at 1.93 to 1.96 Å) (132 to 138° apart)", "O6": "1 V at 1.61 Å", "H1": "1 O at 0.97 Å, facing 1 O at 2.12 Å (O–H···O 156°)", "H2, H3 and H4": "1 O at 0.97 Å, facing 1 O at 1.83 to 1.95 Å (O–H···O 160 to 170°)"}, "shortest_distances_of_other_pairs_Å": {"V–V": 3.12, "Mg–V": 3.62}, "lowest_mixture_of_other_formulas": [{"formula": "MgV2O6·2H2O", "space_group": "Pnma", "share_of_atoms": 0.556, "formation_energy_eV_per_atom": -1.973, "structure_is_by_analogy": true}, {"formula": "VO(OH)2", "space_group": "C2/c", "share_of_atoms": 0.444, "formation_energy_eV_per_atom": -1.784, "structure_is_from": "the Materials Project"}], "energy_above_that_mixture_meV_per_atom": 0}, "structure": {"cell": {"a": 6.292, "b": 6.467, "c": 7.958, "alpha": 85.46, "beta": 67.28, "gamma": 78.93}, "sites": [["Mg", "1a", 0, 0, 0], ["V", "2i", 0.226, 0.3388, 0.3994], ["V", "2i", 0.2756, 0.8202, 0.5328], ["O", "2i", 0.1146, 0.6279, 0.51], ["O", "2i", 0.1415, 0.282, 0.9177], ["O", "2i", 0.1735, 0.8914, 0.7448], ["O", "2i", 0.2497, 0.0331, 0.3949], ["O", "2i", 0.2777, 0.8701, 0.0687], ["O", "2i", 0.3423, 0.3857, 0.1847], ["O", "2i", 0.4324, 0.2899, 0.5314], ["H", "2i", 0.1889, 0.3562, 0.9948], ["H", "2i", 0.2498, 0.2948, 0.7928], ["H", "2i", 0.3059, 0.9236, 0.1674], ["H", "2i", 0.415, 0.7735, -0.0062]], "relaxed_in": "r²SCAN+U (U = 1 eV on V)", "before_relaxation": {"source": "a calculated one from the Materials Project", "space_group": "P-1", "cell": {"a": 6.412, "b": 6.559, "c": 8.007, "alpha": 84.77, "beta": 66.81, "gamma": 79.23}, "sites": [["Mg", "1a", 0, 0, 0], ["V", "2i", 0.2268, 0.3404, 0.399], ["V", "2i", 0.278, 0.82, 0.5301], ["O", "2i", 0.1139, 0.6286, 0.5106], ["O", "2i", 0.1467, 0.2806, 0.9137], ["O", "2i", 0.1749, 0.8921, 0.7447], ["O", "2i", 0.2527, 0.0335, 0.3885], ["O", "2i", 0.2675, 0.869, 0.0746], ["O", "2i", 0.3483, 0.3952, 0.1804], ["O", "2i", 0.4295, 0.2879, 0.5347], ["H", "2i", 0.1945, 0.3535, 0.9905], ["H", "2i", 0.2583, 0.2897, 0.7875], ["H", "2i", 0.2919, 0.9211, 0.1759], ["H", "2i", 0.3928, 0.7572, 0.0129]]}}, "notes_on_the_results": {"notes": ["DFT reaches this structure both by itself and after a learned potential has taken the relaxation's first steps. No distortion of lower symmetry was looked for, except any that an order of spins or orbitals brings, so the crystal may be unstable against one.", "Another state ties with parallel spins, which are shown by convention.", "Through its 6 O, Mg shares corners with 2 V. Through its 5 O, V1 shares an edge with 1 V, and corners with 4 V (V–O–V 125 to 138°). Through its 4 O, V2 shares corners with 1 Mg and 4 V (V–O–V 125 to 138°).", "The formation energy is relative to hcp Mg, V's fitted energy, O₂'s fitted energy and H₂ molecules.", "The magnetic order is undecided, since the lowest states are too close to rank with confidence.", "The gap depends on the order: in r²SCAN+U and on the same k-points, another state, with opposed spins and no net moment, has a gap that is 0.21 eV wider.", "Occupations of the d shells' natural orbitals, out of 1 for each spin, with U = 1 eV on V: V1, majority 0.95, 0.37, 0.31, 0.29, 0.23 and minority 0.31, 0.25, 0.23 × 2, 0.08; V2, majority 0.36, 0.35, 0.33, 0.32, 0.30 and minority 0.36, 0.33, 0.31, 0.28, 0.27.", "The electrons with a U may settle in several states, and this is the lowest that a search found in this cell.", "The band gap is indirect, from the zone-boundary point k = (0, 0, 0.5) to a point near k = (0.31, 0.41, 0.32). Both edges of the gap belong to the majority spin. The least direct gap within one spin lies at a point near k = (0.17, 0.17, 0.17). Here k is in the reciprocal axes of the conventional cell."]}, "run_times": {"relaxation_and_ground_state": ["The learned potential PET-OMat, first guess at the structure, which DFT may not use (27 atoms): 14 s on 4 vCPUs (AMD EPYC).", "r²SCAN+U single point, 31 runs (spin-polarised): from 9 s (27 atoms, 36 k-points) to 51 s (108 atoms, 12 k-points, light settings) on 16 vCPUs (AMD EPYC), summing to 9.8 min.", "r²SCAN+U single point (27 atoms, 36 k-points, light settings): 13 s on 4 vCPUs (AMD EPYC).", "r²SCAN+U search for the lowest filling of the orbitals, 3 runs (27 atoms, 12 k-points, spin-polarised, light settings): 17 to 18 s each on 4 vCPUs (AMD EPYC), summing to 52 s.", "r²SCAN+U relaxation, 2 runs (27 atoms, spin-polarised): 20 s (3×3×3 k-mesh, 7 steps) and 28 s (36 k-points, 8 steps) on 16 vCPUs (AMD EPYC).", "r²SCAN+U single point with band energies, 3 runs (27 atoms, 180 k-points, spin-polarised): from 32 s (bands at 15 k-points) to 39 s (bands at 52 k-points) on 16 vCPUs (AMD EPYC), summing to 1.8 min.", "Together these used 3.4 vCPU-hours."]}}